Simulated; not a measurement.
{"formula": "YbNi3", "space_group": "R-3m", "property": "surface energy and work function", "of": {"face": "(0 0 0 1)", "terminations": ["Ni, with Yb at 0.63 Å beneath it as cut", "Yb, with 3 Ni at 1.42 Å beneath it as cut"]}, "method": {"name": "r²SCAN on a slab", "program": "dft", "known_error": "In our r²SCAN tests on four faces of Fe and Ni, work functions were 0.25 to 1.0 eV too low, and Fe's mean surface energy matched measurement; other magnets' are untested."}, "notes": ["The slab was started in the crystal's magnetic order, and no other was tried at the face.", "Its f electrons can settle in other orbitals than the crystal's, which isn't checked directly. In our tests that moved a metal's surface energy by about 0.1 J/m², and made an oxide's far too high.", "The surface stress is rough: in our test on one face of a metal, it went from 0.8 to 1.9 N/m with the mesh and the thickness.", "The moments are sizes, for each element's outermost atoms, however deep those lie. Each is within a sphere whose radius is about 0.4 of its atom's shortest bond, so a change in that bond at the face changes the value by that alone.", "The cut breaks 43.3 Yb–Ni (2.90 to 3.03 Å), 14.4 Ni–Ni (2.49 Å) and 14.4 Yb–Yb (3.10 Å) bonds per nm², for the two new faces together.", "The slab's two sides differ, so its energy and stress are their means, and any pair of numbers is in the order of the terminations.", "The slab is bare and stoichiometric. A learned potential (PET-OMat) chose its cut and starting positions, from which r²SCAN relaxed it, with its middle held. A reconstruction may have been missed, and no other thickness was tried.", "The values leave out spin–orbit coupling.", "The remaining notes are on the crystal's structure and ground state.", "r²SCAN binds trivalent Yb too weakly, by about 0.6 eV for each Yb atom beyond its usual error, and divalent YbCl₂ by 0.4, in our tests against measurement. It also puts Yb's filled 4f levels too high, which narrows the gap of a compound of divalent Yb or closes it.", "r²SCAN can give a metal moments that are too large, or that the real one lacks, and can choose the wrong order."], "caution": "Some of these results are doubtful; see the notes after them.", "structure": {"cell": {"a": 4.902, "c": 23.964}, "sites": [["Yb", "3a", 0, 0, 0], ["Yb", "6c", 0, 0, 0.1402], ["Ni", "3b", 0, 0, 0.5], ["Ni", "6c", 0, 0, 0.3329], ["Ni", "18h", 0.1667, 0.8333, 0.4145]], "relaxed_in": "r²SCAN", "starting_structure": "a calculated one from the Materials Project", "slab": {"atoms": 24, "thickness_A": 16.0, "surface_cell": {"a": 4.9, "b": 4.9, "gamma": 120.0}}}, "values": {"mean_surface_energy_J_per_m2": 1.64, "work_function_eV": [3.47, 2.28], "mean_tensile_surface_stress_averaged_over_directions_N_per_m": 2.8, "outer_atoms_move_out_from_slab_middle_A": [{"Ni": -0.21}, {"Yb": 0.05}], "moment_within_spheres_of_topmost_atoms_μB": [{"Yb": 0.29, "Ni": 0.46}, {"Yb": 0.16, "Ni": 0.51}], "their_moment_within_spheres_in_the_crystal_μB": [{"Yb": 0.35, "Ni": 0.25}, {"Yb": 0.35, "Ni": 0.4}]}, "ground_state": {"method": "r²SCAN", "program": "dft", "energy_above_hull_meV_per_atom": 0, "magnetic_order": "ferromagnetic", "kind_of_order_is_decided_in_this_method": false}, "notes_on_the_results": {"notes": ["Those differ slightly, which adds to the error of any difference between the runs, and can by itself fail a check.", "Another cut of this face, which the learned potential puts about as low or lower, wasn't calculated to the end or failed a check.", "The remaining notes are on the crystal's structure and ground state.", "The magnetic order is undecided, since the lowest states are too close to rank with confidence.", "Spin–orbit coupling takes the ground state's density of states at the Fermi level from 1.64 to 2.25 per eV per atom. So large a change may come from a sharp peak, and is then unreliable."]}, "run_times": {"this_property": ["The learned potential PET-OMat, first guess at the structure, which DFT may not use (12 atoms): 7 s on 4 vCPUs (Intel Xeon).", "The learned potential PET-OMat, screening and relaxations of candidate slabs, 3 runs (at most 96 atoms): from 54 s (1 face) to 3.2 min (13 faces) on 16 vCPUs, summing to 5.2 min.", "r²SCAN relaxation in a fixed cell, with its SCF unconverged (36 atoms, 40 k-points, spin-polarised, cell with vacuum): 23 min on 16 vCPUs (AMD EPYC).", "r²SCAN relaxation in a fixed cell (36 atoms, 40 k-points, spin-polarised, cell with vacuum, 6 steps): 3.2 h on 32 vCPUs (Intel Xeon).", "r²SCAN relaxation in a fixed cell (24 atoms, 64 k-points, spin-polarised, cell with vacuum, 5 steps): 34 min on 16 vCPUs (AMD EPYC).", "r²SCAN single point, with its SCF unconverged, 2 runs (spin-polarised, cell with vacuum): 25 min (24 atoms, 144 k-points) and 47 min (36 atoms, 84 k-points) on 16 vCPUs (Intel Xeon).", "r²SCAN single point, with its SCF unconverged, 2 runs (48 atoms, 84 k-points, spin-polarised, cell with vacuum): 59 min to 2.3 h each on 32 vCPUs (Intel Xeon).", "r²SCAN single point, 2 runs (spin-polarised, cell with vacuum): 42 min (24 atoms, 144 k-points) and 3.4 h (36 atoms, 84 k-points) on 32 vCPUs (Intel Xeon).", "r²SCAN single point, 6 runs (spin-polarised): from 99 s (12 atoms, 1,296 k-points) to 23 min (36 atoms, 84 k-points, cell with vacuum) on 16 vCPUs, summing to 65 min.", "r²SCAN relaxation in a fixed cell, 3 runs (spin-polarised, cell with vacuum): from 6.0 min (48 atoms, 40 k-points, 5 steps) to 26 min (72 atoms, 20 k-points, 4 steps) on 16 vCPUs, summing to 41 min.", "r²SCAN single point, out of memory (48 atoms, 84 k-points, spin-polarised, cell with vacuum): 5 s on 32 vCPUs (Intel Xeon).", "Together these used 406 vCPU-hours.", "These runs were for 5 cuts of its faces together."]}}